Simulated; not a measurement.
{"film": "amorphous Ga–Sn–Zn oxide (Ga:Sn:Zn = 1:2:4)", "defect": "an oxygen vacancy", "series": "Oxygen vacancies in amorphous Ga–Sn–Zn oxide (Ga:Sn:Zn = 1:2:4), from site to site", "method": "Plane-wave PAW DFT in our DFT code, at the one k-point (¼, ¼, ¼) and at the film's own fixed lattice. r²SCAN found the structures, with the middle of a smooth cutoff at 330 eV in the searches and then at 540 eV. HSE06, DD-PBE0 and HISS are single points at those structures, at 510 eV. DD-PBE0 has 1/ε∞ = 0.275 of exact exchange, by the film's calculated ε∞, and HISS is a double range-separated hybrid. An even number of electrons was relaxed without spin, and then tested for a lower magnetic state in r²SCAN, but in the hybrids only at saddles with a narrow gap. \"HSE06, relaxed\" is no single point, but has each structure converged again in HSE06. At each charge DFT relaxed starting structures about the site, and for a full shell that stayed there a learned potential proposed more. The lowest form at the site was taken, which needn't be the lowest in the cell. Where hops were searched, it then settled, step by step, into any lower minimum that it reaches with its electrons kept, either over less than 0.2 eV or, if that minimum is no hop away, by a way no higher than its lowest hop. Values are for the settled form unless they say otherwise. A vacancy lies at that O site of the perfect film which is left over when all O are matched to those by the least movement, so it can move while trapped electrons stay on some of the same metals. An ionised one often settles at another site, and its main level then includes that move. Annealing, which wasn't done, would let an ionised one find lower sites and the glass close up further about it, and so raise its levels. Where no other start held two electrons, some moved metals or an O by 1 to 3 Å to make room for them, and how fast such a form arises is unknown. A formation energy has the Fermi level at the conduction edge, counts O from ½O₂ and H from ½H₂ at rest, and has Kumagai and Oba's correction for a charge's images. A level (q/q′) is the Fermi level at which those charges tie. Levels are counted from the same method's conduction edge in the perfect cell, with its atoms at rest, so a negative one is in the gap and a positive one in the band. That edge is at Γ, from a 2×2×2 mesh. Electrons that spread over more than a quarter of the atoms are the band's, and give no value. Atoms' shares and charges, lengths and harmonic wavenumbers are r²SCAN's. A free energy adds the ideal gas and three modes for each atom that comes or goes, and no other change in the film's vibrations or edges. To see whether the glass itself had relaxed, each full shell's form was undone, with any missing O put back in the best of up to 25 holes. A form one hop away wasn't, and may include such a gain. It's the end of one of the lowest few hops, and others may end lower. A metal counts as bonded to O and to H within 2.35 and 2.2 Å for Ga, 2.6 and 2.35 Å for Sn and 2.5 and 2.25 Å for Zn. A bond to O is broken or made if it passes that by 0.15 Å on both sides. Coordinates are in Å from the O, the vacant site, the H or the middle of two H.", "film's_making": "The film is modelled by 6 cubic and periodic cells of 165 atoms, with no surface and no hydrogen of their own. They're fully oxidised (Ga at +3, Sn at +4, Zn at +2), so no cation dopes them, and they have no carriers. A learned potential cooled each from a melt, at 30 K/ps from 1,900 to 700 K, at no pressure. Its cations began mixed at random, and cells so small can't show whether they would separate. r²SCAN relaxed the cells to zero pressure, though a cube keeps a shear stress, mostly of 1 to 2 GPa, and aged them: it put a vacancy (neutral, and +2) or a proton at each O, or a hydride beside each metal atom, relaxed, undid that and relaxed again, and kept forms that were over 0.04 eV lower with no O–O or metal–metal bond. A wider search can still find lower ones. A sputtered or ALD film isn't made so, and its structure may differ.", "known_errors": "A random sample of defects was repeated, across some tens of amorphous oxides of In or Sn with various other cations. At the same structures, 34 r²SCAN levels differed in VASP by 0.03 eV, and 70 formation energies by 0.05 (root mean squares; 2 and 4% of the gap). From each method's conduction edge, 136 levels lay on average 0.53 eV higher in r²SCAN than in the RPA with G₀W₀'s edge, and 0.38 higher in HSE06 (20 and 14% of G₀W₀'s gap). DD-PBE0's and HISS's differed from the RPA's by 2 and 4% of it (root mean squares), though their gaps are 19 and 23% wider. None of those was a one-electron level, or that of a hydroxyl's own search. The following tests are of the same methods in amorphous In–Ga–Zn oxides, and not in this film. At 34 sites r²SCAN's search was repeated with twice the effort and another seed. Of their 60 forms, 49 kept their energy within 0.05 eV. Seven came out lower, by up to 0.4 eV (about 30% of r²SCAN's gap), and four higher, by up to 0.75. Forms in five compositions were relaxed again in cells eight times as large, in r²SCAN at the lower cutoff and with no new search. Some bare vacancies then gave their electrons to the band, and fell by 0.4 to 1.5 eV (30% of r²SCAN's gap or more), so the small cell can hold forms that a film wouldn't. They were all three neutral ones whose filled level lay within 0.3 eV of the conduction edge, three of 13 from there to 0.7, and seven of nine at +1 within 0.6, but none of 13 deeper forms. With electrons kept at the defect, 39 levels moved by 0.05 eV (root mean square; 4% of that gap), and 81 formation energies by 0.06, but 20 others, in which more than five atoms move over 0.5 Å, by 0.18 (15%). Where the ionised vacancy barely stays at its site, how far it settles depends on the search. ", "lab_check": "Nothing that this method gives for defects in this film has been checked against measurements. Against six measured amorphous oxides with Sn or Mg, HSE06's gaps were on average 31% too narrow, and HISS's and DD-PBE0's 12 and 15% off (root mean squares). What follows is of the same method in oxides of In, Ga and Zn alone. We found no measured thermodynamic level or formation energy of this defect in an amorphous film, so those and their trends with composition are unchecked. In crystalline ZnO, each method makes the vacancy deep, with no stable +1 charge, as is observed. Its filled level's depth there was 32% (1.0 eV) less than its absorption peak's energy in HSE06, which misses our bar of 0.8 eV, and 9 to 11% less in DD-PBE0 and HISS. With no bar set, 53 neutral vacancies' filled levels in amorphous InGaZnO₄ were compared with the mean optical depths of states in two sorts of transistor, which were put down to vacancies only by comparison with DFT. On average HSE06's were 17 and 31% too shallow, DD-PBE0's 36 and 13% too deep, and HISS's within 15%. HSE06's gap of amorphous InGaZnO₄ is 21% under measured ones, and DD-PBE0's and HISS's are 8 to 9% over.", "cell": {"atoms": "Ga10 Sn20 Zn40 O95", "side_Å": 12.61, "film's_density_g/cm³": 5.86}, "site": "cell 2, site 145 (SnZn3), an O that was chosen at random, apart from its cell's others", "that_O_in_the_perfect_film": {"its_metals_(and_how_many_O_each_has)": "Zn at 1.98 Å (4 O), Zn at 1.98 Å (5 O), Zn at 2.09 Å (5 O), Sn at 2.10 Å (6 O)", "Bader_charge_e": -1.29, "electron's_potential_energy_over_the_mean_at_O_eV": 0.26, "atoms_within_3.5_Å_xyz": "O 0.00 0.00 0.00; Zn 1.15 -1.50 0.60; Zn -0.90 -1.35 -1.15; Zn -1.72 1.14 -0.31; Sn 1.57 1.34 0.38; O 2.79 -0.29 0.05; O 1.32 0.86 2.37; O 1.33 -2.25 -1.22; O -1.78 1.05 2.02; O -2.65 -0.38 -1.14; O -1.91 -2.34 0.42; O 1.88 1.93 -1.53; O -1.07 2.49 -1.53; Zn -2.21 -1.12 1.96; O 0.64 3.11 0.36; O -0.52 -1.25 2.96"}, "cell's_gap_eV": {"r²SCAN": 1.33, "HSE06": 2.46, "DD-PBE0": 3.4, "HISS": 3.36, "HSE06, relaxed": 2.55}, "calculated_static_permittivity_in_the_correction": 13.1, "charges": [{"charge": "+2", "starting_structures": "29, of which 1 went to another place or bonding", "film's_change": {"furthest_move": "O by 0.47 Å", "bonds_made": "2 Zn–O"}, "atoms_within_3.5_Å_xyz": "Zn 1.08 -1.28 0.96; Zn -0.92 -1.56 -1.14; Zn -1.92 1.21 -0.39; O 1.09 0.61 2.04; Sn 1.80 1.59 0.43; O 1.06 -2.03 -0.91; O -1.82 1.00 1.78; O 2.73 -0.18 0.08; O -2.50 -0.42 -1.20; O -0.50 -1.36 2.62; O -1.04 2.43 -1.53; O 1.86 1.93 -1.53; O -1.99 -2.42 0.35; O 0.65 3.18 0.34; Zn -2.33 -1.33 1.92", "formation_energy_eV": {"r²SCAN": 3.7, "HSE06": 3.88, "DD-PBE0": 4.72, "HISS": 4.87, "HSE06, relaxed": 3.97}, "of_which_the_images'_correction_in_r²SCAN_eV": 0.43, "a_lower_form_one_hop_away": {"hop": "the vacancy moves", "barrier_in_r²SCAN_eV": 0.35, "formation_energy_eV": {"r²SCAN": 2.82, "HSE06": 2.97, "DD-PBE0": 3.8, "HISS": 3.94, "HSE06, relaxed": 3.08}}}, {"charge": "+1", "starting_structures": "3, of which 3 gave electrons to the conduction band", "no_form": "r²SCAN found none here, and the hybrids weren't tried."}, {"charge": "0", "starting_structures": "41, of which 4 gave electrons to the conduction band", "trapped_electrons": {"of_the_highest_filled_level": "Zn with 3 O has 16% (and gains 0.42 e), Zn with 4 O has 13% (and gains 0.36 e), Sn with 5 O has 7% (and gains 0.31 e)", "closest_of_those_metals": "Zn–Zn at 2.48 Å, against 2.70 in the perfect film"}, "film's_change": {"furthest_move": "Zn by 0.16 Å"}, "atoms_within_3.5_Å_xyz": "Zn 1.10 -1.42 0.50; Zn -0.88 -1.33 -0.99; Sn 1.60 1.35 0.41; Zn -1.80 1.16 -0.30; O -1.75 1.04 1.92; O 1.25 0.84 2.37; O 2.80 -0.29 0.00; O -2.63 -0.37 -1.13; O 1.40 -2.25 -1.28; O -1.03 2.44 -1.49; O 1.87 1.89 -1.52; O -2.02 -2.36 0.44; Zn -2.24 -1.17 1.98; O 0.68 3.13 0.36; O -0.56 -1.25 2.97", "trapped_electrons'_Kohn–Sham_level_eV": {"r²SCAN": -0.24, "HSE06": -0.67, "DD-PBE0": -1.46, "HISS": -1.03, "HSE06, relaxed": -0.78}, "formation_energy_eV": {"r²SCAN": 3.99, "HSE06": 3.87, "DD-PBE0": 3.96, "HISS": 4.39, "HSE06, relaxed": 3.88}, "a_lower_form_one_hop_away": {"hop": "the vacancy moves", "barrier_in_r²SCAN_eV": 0.52, "formation_energy_eV": {"r²SCAN": 2.3, "HSE06": 2.06, "DD-PBE0": 2.1, "HISS": 2.38, "HSE06, relaxed": 2.08}}}], "level_(+2/0)_from_the_conduction_edge_eV": {"r²SCAN": 0.14, "HSE06": 0.0, "DD-PBE0": -0.38, "HISS": -0.24, "HSE06, relaxed": -0.05}, "that_level_with_the_lower_forms_one_hop_away_eV": {"r²SCAN": -0.26, "HSE06": -0.46, "DD-PBE0": -0.85, "HISS": -0.78, "HSE06, relaxed": -0.5}, "stable_charge_at_the_conduction_edge,_before_any_hop": {"r²SCAN": "+2", "HSE06": "0", "DD-PBE0": "0", "HISS": "0", "HSE06, relaxed": "0"}, "those_methods_agree_on_it": false, "notes": ["At charge 0, in r²SCAN, the highest filled level lies over the conduction edge or within 0.3 eV of it, so in a larger cell the band may take its electrons.", "At charge 0, r²SCAN's search found a way under 0.2 eV high on which it gives electrons to the conduction band.", "In r²SCAN, the other charge is the stable one after that hop."], "note_on_the_runs": "A run of rough relaxations has up to four, with the time of all and the steps of the longest.", "run_times": ["rough r²SCAN relaxations of a search, in our DFT code, 25 runs (164 to 165 atoms): 55 to 781 s each on 4 vCPUs (AMD EPYC, Intel Xeon).", "relaxations with a learned potential, and not DFT, 2 runs (164 atoms): 6 to 7 s each on one shared H100.", "r²SCAN relaxation and single point, in our DFT code, 3 runs (164 to 165 atoms): 201 to 467 s each on 8 vCPUs (Intel Xeon).", "single points in HSE06, DD-PBE0, HISS, with the search for lower states, in our DFT code, 3 runs (164 to 165 atoms): 771 to 1,014 s each on 16 vCPUs (AMD EPYC).", "HSE06 relaxation and single point, in our DFT code, 3 runs (164 to 165 atoms): 355 to 655 s each on 16 vCPUs (AMD EPYC).", "the molecule O₂ in each method, in our DFT code (2 atoms): 256 s on 8 vCPUs (AMD EPYC).", "r²SCAN force constants by finite differences, in our DFT code (165 atoms): 213 s on 8 vCPUs (AMD EPYC).", "single points in r²SCAN, HSE06, DD-PBE0, HISS, with the search for lower states, in our DFT code (165 atoms): 2,323 s on 32 vCPUs (AMD EPYC).", "single points in HSE06, with the search for lower states, in our DFT code (165 atoms): 35 s on one H100."]}